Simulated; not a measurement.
{"formula": "Au8Zn2Sb", "space_group": "C2/m", "property": "Mössbauer parameters", "of": {"nucleus": "197Au"}, "method": {"name": "r²SCAN", "program": "dft", "known_error": "Those of linear gold(I) were 11 to 38% too small, and those of square-planar gold(III) up to 1.9 mm/s off, most of all where the measured one is near zero."}, "notes": ["Spin–orbit coupling is left out, which can move the gradients at and beside Au and Sb. In our tests it moved some heavy elements' by next to nothing, and Bi's in Bi₂Se₃ by over half."], "caution": "Some of these results are doubtful; see the notes after them.", "values": {"sites": {"Au1": {"isomer_shift_mm_per_s": null, "quadrupole_splitting_mm_per_s": 0.88, "Vzz_1e21_V_per_m2": 8.05, "asymmetry": 0.46, "Vzz_axis": "at 46° to its shortest bond (to Zn)"}, "Au2": {"isomer_shift_mm_per_s": null, "quadrupole_splitting_mm_per_s": -0.23, "Vzz_1e21_V_per_m2": -2.14, "asymmetry": 0.03, "Vzz_axis": "at 56° to its shortest bond (to Zn)"}, "Au3": {"isomer_shift_mm_per_s": null, "quadrupole_splitting_mm_per_s": 1.94, "Vzz_1e21_V_per_m2": 17.3, "asymmetry": 0.57, "Vzz_axis": "at 51° to its shortest bond (to Zn)"}, "Au4": {"isomer_shift_mm_per_s": null, "quadrupole_splitting_mm_per_s": -0.36, "Vzz_1e21_V_per_m2": -3.41, "asymmetry": 0.13, "Vzz_axis": "towards a neighbouring Au"}}}, "structure": {"cell": {"a": 15.858, "b": 3.885, "c": 6.624, "beta": 105.1}, "sites": [["Au", "4i", 0.098, 0, 0.4557], ["Au", "4i", 0.1767, 0, 0.9368], ["Au", "4i", 0.3258, 0, 0.7448], ["Au", "4i", 0.4557, 0, 0.2798], ["Zn", "4i", 0.2921, 0, 0.3316], ["Sb", "2a", 0, 0, 0]], "relaxed_in": "r²SCAN", "starting_structure": "a calculated one from the Alexandria database"}, "ground_state": {"method": "r²SCAN", "program": "dft", "energy_above_hull_meV_per_atom": 53, "magnetic_order": "none"}, "notes_on_the_results": {"notes": ["The parameters are for atoms at rest. Velocities are for the γ ray of 77.3 keV. The splitting has the sign of eQVzz, for the ground level's tabulated quadrupole moment Q of +547 mb (Stone, IAEA, INDC(NDS)-0833, 2021). A site's number counts its element's sites in the structure's order.", "At Au1 the isomer shift comes out as +0.38 mm/s.", "At Au2 the isomer shift comes out as +0.24 mm/s.", "At Au2, a coarser mesh of k-points changes the quadrupole splitting by 0.02 mm/s.", "At Au3 the isomer shift comes out as +1.79 mm/s.", "At Au4 the isomer shift comes out as +0.66 mm/s.", "At Au4, a coarser mesh of k-points changes the quadrupole splitting by 0.03 mm/s.", "By Löwdin's projections in the DFT code, Au1's d orbitals hold 9.76 electrons, and dxy + dx²−y² − (dxz + dyz)/2 − dz² is −0.02, with z along the axis of Vzz; Au3's d orbitals hold 9.77 electrons, and dxy + dx²−y² − (dxz + dyz)/2 − dz² is −0.03, with z along the axis of Vzz; Au4's d orbitals hold 9.74 electrons, and dxy + dx²−y² − (dxz + dyz)/2 − dz² is −0.02, with z along the axis of Vzz. These counts move charge from anions to cations, so they compare only between sites with like neighbours, and to about 0.03 electron. A positive imbalance makes Vzz more positive, but uneven p orbitals, which aren't counted, often outweigh it.", "The isomer shift is against a source in Pt, from the density at the nucleus by a straight line that is fitted to the measured shifts of 12 sites. It misses those by nearly a fifth of their range, so the shift isn't given as a value."]}, "run_times": {"this_property": ["r²SCAN single point with electric field gradients (11 atoms, 1,024 k-points): 68 s on 16 vCPUs (Intel Xeon).", "r²SCAN single point with electric field gradients on a coarser k-mesh as a check (11 atoms, 450 k-points): 88 s on 4 vCPUs (Intel Xeon).", "r²SCAN single point (11 atoms, 540 k-points): 27 s on 16 vCPUs (AMD EPYC).", "Together these used 31 vCPU-minutes."]}}